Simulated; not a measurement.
{"formula": "KVO2(SO4)·3H2O", "space_group": "P2_1", "property": "band gap", "method": {"name": "HSE06, without phonons or spin–orbit coupling, but for the values that name the coupling", "program": "dft"}, "notes": ["HSE06's band edges were sought on its k-mesh, at points where the ground state's bands lie at or near their edges, and where its own levels pointed to a narrower gap. So a place that symmetry doesn't fix is usually taken from those bands, and is only rough.", "Coordinates of k are in the reciprocal axes of the conventional cell."], "values": {"band_gap_eV": 4.68, "gap_type": "indirect, but nearly direct", "valence_top_at": "near k = (0.27, 0, 0.05)", "conduction_bottom_at": "zone-boundary point k = (0.5, 0, 0)", "least_direct_gap_eV": 4.7, "least_direct_gap_at": "zone-boundary point k = (0.5, 0, 0)", "band_gap_with_spin_orbit_eV": 4.68}, "structure": {"cell": {"a": 6.199, "b": 9.666, "c": 6.536, "beta": 107.1}, "sites": [["K", "2a", 0.1963, 0, 0.1868], ["V", "2a", 0.1162, 0.3459, 0.3747], ["H", "2a", 0.0368, 0.1131, 0.6584], ["H", "2a", 0.1841, 0.6174, 0.2606], ["H", "2a", 0.2677, 0.5583, 0.6941], ["H", "2a", 0.3095, 0.4229, 0.8201], ["H", "2a", 0.3914, 0.6937, 0.0764], ["H", "2a", 0.4722, 0.2015, 0.6862], ["S", "2a", 0.4189, 0.8516, 0.7338], ["O", "2a", 0.0418, 0.2903, 0.1325], ["O", "2a", 0.0571, 0.5579, 0.2744], ["O", "2a", 0.1834, 0.2048, 0.5209], ["O", "2a", 0.1849, 0.8739, 0.5833], ["O", "2a", 0.2059, 0.4654, 0.6939], ["O", "2a", 0.3765, 0.716, 0.2162], ["O", "2a", 0.4328, 0.3993, 0.3982], ["O", "2a", 0.4535, 0.7044, 0.7852], ["O", "2a", 0.4555, 0.9378, 0.9228]], "relaxed_in": "r²SCAN", "starting_structure": "a calculated one from the Materials Project"}, "ground_state": {"method": "r²SCAN", "program": "dft", "energy_above_hull_meV_per_atom": 3, "band_gap_eV": 3.29, "magnetic_order": "none"}, "notes_on_the_results": {"notes": ["At their nearest, the two edges' k-points lie 0.23 Å⁻¹ apart.", "Spin–orbit coupling doesn't change the gap in r²SCAN on this structure, and so is taken not to change HSE06's."], "on_the_method": {"known_error": "In our tests on 35 oxides of early transition metals to which it gave over 4 eV, HSE06's gap was always wider than the measured one, mostly an edge of absorption, by 1.0 eV on average."}}, "run_times": {"this_property": ["HSE06 single point with band energies (36 atoms, 20 k-points, bands at 8 k-points): 61 s on 16 vCPUs (AMD EPYC).", "r²SCAN+SOC single point with band energies (36 atoms, 24 k-points, with a search for the band edges over many further k-points): 2.4 min on 16 vCPUs (AMD EPYC).", "Together these used 54 vCPU-minutes.", "Of these, the runs added for a study of the band edges with spin–orbit coupling (methods run: r²SCAN+SOC) used 38 vCPU-minutes.", "A calculation may also rest on runs that weren't added for it."]}}